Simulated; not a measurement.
{"formula": "GaF3", "space_group": "R-3c", "property": "relaxed structure and ground state", "method": {"name": "MS2", "program": "VASP 6.6.1", "in_general": "The crystal is relaxed with density functional theory in VASP, a plane-wave PAW code, using MS2, a meta-GGA functional, with spin. DFT starts from a learned potential's guess (PET-MAD or PET-OMat) where that lies near the starting structure, and from the starting structure too where the guess goes far. A few collinear magnetic orders are tried wherever a moment survives, and the relaxation keeps the starting symmetry unless such an order lowers it. All this is at 0 K, for perfectly ordered crystals, without zero-point energy, spin–orbit coupling, a Hubbard U or long-range dispersion forces. VASP gives the energies, forces and stresses, and our own optimiser moves the atoms and the cell, with the stress corrected for the finite cutoff. In our tests, runs on one structure settled in states up to 0.17 eV per atom apart, and volumes were up to 8% too small."}, "values": {"volume_Å3_per_atom": 11.72, "density_g_per_cm3": 4.49, "formation_energy_eV_per_atom": -2.562, "band_gap_eV": 5.51, "least_direct_gap_eV": 5.52, "magnetic_order": "none"}, "structure": {"cell": {"a": 4.977, "c": 13.11}, "sites": [["Ga", "6b", 0, 0, 0], ["F", "18e", 0.3831, 0, 0.25]], "relaxed_in": "MS2", "starting_structure": "a measured one from the Crystallography Open Database", "before_relaxation": {"space_group": "R-3c", "cell": {"a": 5.012, "c": 12.99}, "sites": [["Ga", "6b", 0, 0, 0], ["F", "18e", 0.3924, 0, 0.25]]}}, "measured": ["Measured at an unlisted temperature: a = 5.012 Å and c = 12.990 Å (Zeitschrift für Kristallographie - New Crystal Structures 216, 18, 2001; COD 8100893). The relaxed volume is 0.5% smaller. In the measured cell, the relaxed fractional coordinates put every atom within 0.05 Å of its measured place."], "notes_on_the_results": {"notes": ["Relaxed GaF₃: space group R-3c, 8 atoms in the primitive cell, 11.72 Å³ per atom, 4.49 g/cm³", "Neighbours: Ga has 6 F at 1.90 Å [GaF₆ octahedron]. F has 2 Ga at 1.90 Å (144° apart). The shortest Ga–Ga distance is 3.61 Å.", "Formation energy: −2.562 eV per atom, from α-Ga (space group Cmce) and F₂ molecules.", "Magnetism: no moments survive from a start with parallel spins.", "Band gap (MS2): 5.51 eV, indirect, from a point near k = (0.11, 0.11, 0) to Γ. At their nearest, the two edges' k-points lie 0.28 Å⁻¹ apart. The least direct gap is 5.52 eV, at Γ. Here k is in the reciprocal axes of the conventional cell."]}, "run_times": {"this_calculation": ["VASP, MS2 single point, 2 runs (8 atoms): 1.8 min (6×6×6 k-mesh) and 2.0 min (4×4×4 k-mesh, spin-polarised, light settings) on 4 vCPUs (AMD EPYC).", "The learned potential PET-OMat, finite-difference Hessian to precondition DFT's relaxation (8 atoms): 11 s on 4 vCPUs (AMD EPYC).", "VASP, MS2 relaxation (8 atoms, 4×4×4 k-mesh, 3 steps): 4.2 min on 4 vCPUs (AMD EPYC).", "VASP, MS2 single point with band energies (8 atoms, 100 k-points, bands at 113 k-points): 7.4 min on 4 vCPUs (AMD EPYC).", "Together these used 62 vCPU-minutes."]}}